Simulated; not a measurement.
{"formula": "CoBPO4(OH)2", "space_group": "P3_121", "property": "relaxed structure and formation energy", "method": {"name": "r²SCAN+U (U = 2.3 eV on Co)", "program": "dft", "known_error": "On oxides and halides with a U in our tests, it missed measured formation enthalpies by 0.03 eV per atom and volumes by 1% on average. Its competing phases and elements may have used any of our builds. Put on one zero, their energies agreed within 0.13 meV per atom in nine of ten, but about one magnetic run in fifty ended in another state."}, "notes": ["The hull is built from a list of measured and predicted phases of these elements, in the same method. Most of those were relaxed by a learned potential and then loosely by DFT, which in a few left the potential's cell as it was.", "The energies of the metals with a U, and of O₂, F₂ and Cl₂, each have a shift that is fitted to measured formation enthalpies.", "A label such as Co1 counts that element's sites, in the structure's order.", "Our list of phases has no other structure of this formula, so none was compared.", "In our tests on oxides, the gap in r²SCAN with a U missed measured ones by 0.5 eV on average, and was about as often too wide as too narrow.", "r²SCAN+U can choose the wrong magnetic order, or give one to a crystal that really has none."], "caution": "Some of these results are doubtful; see the notes after them.", "values": {"formation_energy_eV_per_atom": -1.993, "energy_above_hull_meV_per_atom": 0, "band_gap_eV": 3.97, "gap_is_direct": true, "least_direct_gap_eV": 3.97, "density_g_per_cm3": 3.23, "volume_Å3_per_atom": 9.3, "magnetic_order": "ferromagnetic", "kind_of_order_is_decided_in_this_method": false, "net_moment_μB_per_formula_unit": 3.0, "dimensions_of_bonding": 3, "is_polar": false, "nearest_neighbours_Å": {"H–O": 0.97, "B–O": 1.45, "P–O": 1.52, "Co–O": 2.07}, "neighbours": {"Co1 and Co2": "6 O at 2.07 to 2.16 Å", "H1": "1 O at 0.97 Å, facing 1 O at 2.12 Å (O–H···O 159°)", "H2": "1 O at 0.97 Å, facing 1 O at 1.79 Å (O–H···O 158°)", "B": "4 O (2 at 1.45, 1 at 1.48 and 1 at 1.50 Å)", "P": "4 O (2 at 1.52 and 2 at 1.56 Å)", "O1 and O3": "1 P at 1.52 Å and 2 Co at 2.09 to 2.16 Å", "O2 and O6": "1 B at 1.48 to 1.50 Å and 1 P at 1.56 Å (B–O–P 130 to 135°)", "O4 and O5": "1 H at 0.97 Å, 1 B at 1.45 Å and 1 Co at 2.07 to 2.08 Å (B–O–Co 133 to 140°)"}, "shortest_distances_of_other_pairs_Å": {"Co–Co": 3.24}, "lowest_mixture_of_other_formulas": [{"formula": "Co7(HPO4)4(PO4)2", "space_group": "P-1", "share_of_atoms": 0.532, "formation_energy_eV_per_atom": -1.964, "structure_is_from": "the Materials Project"}, {"formula": "HBO2", "space_group": "P2_1/c", "share_of_atoms": 0.208, "formation_energy_eV_per_atom": -2.083, "structure_is_from": "the Materials Project"}, {"formula": "H3BO3", "space_group": "P3_2", "share_of_atoms": 0.182, "formation_energy_eV_per_atom": -1.673, "structure_is_from": "the Materials Project"}, {"formula": "BPO4", "space_group": "I-4", "share_of_atoms": 0.078, "formation_energy_eV_per_atom": -2.579, "structure_is_from": "the Materials Project"}], "energy_above_that_mixture_meV_per_atom": -9}, "structure": {"cell": {"a": 7.467, "c": 12.713}, "sites": [["Co", "3a", 0.1346, 0, "1/3"], ["Co", "3b", 0.2387, 0, "5/6"], ["H", "6c", 0.1074, 0.6437, 0.333], ["H", "6c", 0.2699, 0.5669, 0.0776], ["B", "6c", 0.2586, 0.5675, 0.5421], ["P", "6c", 0.0691, 0.3202, 0.9046], ["O", "6c", 0.0247, 0.2158, 0.3302], ["O", "6c", 0.0765, 0.4732, 0.4716], ["O", "6c", 0.0901, 0.8823, 0.4865], ["O", "6c", 0.1682, 0.7554, 0.2826], ["O", "6c", 0.2142, 0.5513, 0.1483], ["O", "6c", 0.2467, 0.7295, 0.607]], "relaxed_in": "r²SCAN+U (U = 2.3 eV on Co)", "before_relaxation": {"source": "a calculated one from the Materials Project", "space_group": "P3_121", "cell": {"a": 7.565, "c": 12.725}, "sites": [["Co", "3a", 0.1315, 0, "1/3"], ["Co", "3b", 0.2428, 0, "5/6"], ["H", "6c", 0.0963, 0.6434, 0.3293], ["H", "6c", 0.2693, 0.5701, 0.0773], ["B", "6c", 0.254, 0.5636, 0.5424], ["P", "6c", 0.0724, 0.321, 0.9046], ["O", "6c", 0.0228, 0.2157, 0.3292], ["O", "6c", 0.0722, 0.4701, 0.4721], ["O", "6c", 0.0867, 0.8798, 0.4869], ["O", "6c", 0.1707, 0.7616, 0.2834], ["O", "6c", 0.2138, 0.5562, 0.1488], ["O", "6c", 0.2435, 0.7268, 0.6077]]}}, "measured": ["Measured at 295 K: a = 7.455 Å and c = 12.740 Å (Huang et al., Inorganic Chemistry, 2006; COD 4332752). The relaxed volume is 0.1% larger. In the measured cell, the relaxed fractional coordinates put every atom but H within 0.06 Å of its measured place, and every H within 0.38 Å. A measured place of H is often rough, above all where it was found with X-rays, which hardly see H and put it too near the atom that it is bonded to."], "notes_on_the_results": {"notes": ["DFT reaches this structure both by itself and after a learned potential has taken the relaxation's first steps. No distortion of lower symmetry was looked for, except any that an order of spins or orbitals brings, so the crystal may be unstable against one.", "Through its 6 O, each Co shares edges with 2 Co, and corners with 2 B and 4 P. Through its 4 O, B shares corners with 2 Co and 2 P. Through its 4 O, P shares corners with 4 Co and 2 B.", "The formation energy is relative to Co's fitted energy, H₂ molecules, α-rhombohedral B, black P (measured enthalpies usually start from red P or else from white P, which lies higher) and O₂'s fitted energy.", "The relaxed crystal is itself among the listed phases, one from the Materials Project, and the Materials Project or the COD lists a sample in its space group.", "The magnetic order is undecided, since the lowest states are too close to rank with confidence.", "Occupations of the d shells' natural orbitals, out of 1 for each spin, with U = 2.3 eV on Co: Co1, majority 1.00 × 4, 0.99 and minority 1.00, 0.99, 0.10, 0.09, 0.04; Co2, majority 1.00 × 4, 0.99 and minority 1.00 × 2, 0.10, 0.09, 0.03.", "The electrons with a U may settle in several states, and this is the lowest that a search found in this cell.", "The band gap is direct, at M. Both edges of the gap belong to the minority spin. The valence bands are as high at K, to within 0.01 eV."]}, "run_times": {"relaxation_and_ground_state": ["The learned potential PET-OMat, first guess at the structure, which DFT may not use (66 atoms): 18 s on 4 vCPUs (Intel Xeon).", "r²SCAN+U single point, 25 runs (spin-polarised): from 18 s (66 atoms, 18 k-points, light settings) to 2.6 min (132 atoms, 36 k-points) on 16 vCPUs, summing to 16 min.", "r²SCAN+U single point, 3 runs (66 atoms, light settings): from 17 s (18 k-points) to 63 s (9 k-points, spin-polarised) on 4 vCPUs, summing to 2.1 min.", "r²SCAN+U search for the lowest filling of the orbitals, 2 runs (66 atoms, 9 k-points, spin-polarised, light settings): 1.8 to 2.7 min each on 16 vCPUs (AMD EPYC).", "r²SCAN+U search for the lowest filling of the orbitals (66 atoms, 9 k-points, spin-polarised, light settings): 3.1 min on 4 vCPUs (Intel Xeon).", "r²SCAN+U relaxation, 2 runs (66 atoms, 18 k-points, spin-polarised): 39 s (6 steps) and 48 s (8 steps) on 16 vCPUs (AMD EPYC).", "r²SCAN+U single point with band energies, 2 runs (66 atoms, 72 k-points, spin-polarised): 46 s (bands at 12 k-points) and 76 s (bands at 25 k-points) on 16 vCPUs (AMD EPYC).", "Together these used 6.9 vCPU-hours."]}}